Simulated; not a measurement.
{"formula": "Nb5N6", "space_group": "P6_3/mcm", "property": "dilute substitutional solute", "of": {"solute": "Si"}, "method": {"name": "r²SCAN supercell, relaxed in a fixed cell and corrected for its strain", "program": "dft", "known_error": "In pure non-magnetic metals, plain r²SCAN missed 22 measured heats of solution by 0.13 eV on average and up to 0.5, 32 changes of volume by 0.6 Å³ and up to 3.8, with transition metals' the worst, and 18 bindings with a vacancy by 0.07 eV and up to 0.2, and all three heats at saturation were 0.3 to 0.7 eV too high; no compound was checked."}, "notes": ["One atom of Si took the place of one of Nb or N in a supercell of 88 atoms that repeats every 10.4 Å, and the atoms were relaxed in the fixed cell. Each of three unlike sites was calculated.", "No site between the atoms was calculated. Each relaxation kept its starting symmetry, so a lower form with less would have been missed. Zero-point motion and the entropy of vibrations are left out.", "An element's sites are numbered in the order in which the structure lists them."], "values": {"replaces": "Nb", "site": ["Nb", "4d", "1/3", "2/3", 0], "heat_of_solution_from_its_element_eV": 0.13, "chemical_potential_of_the_replaced_atom_for_that_heat_from_its_element_eV": -1.92, "heat_of_solution_at_saturation_eV": 2.12, "change_of_volume_Å3_per_solute_atom": -5.4}, "structure": {"cell": {"a": 5.21, "c": 10.405}, "sites": [["Nb", "4d", "1/3", "2/3", 0], ["Nb", "6g", 0.3244, 0, 0.25], ["N", "12k", 0.3414, 0, 0.6221]], "relaxed_in": "r²SCAN", "starting_structure": "a measured one from the Crystallography Open Database"}, "ground_state": {"method": "r²SCAN", "program": "dft", "energy_above_hull_meV_per_atom": 0, "magnetic_order": "none"}, "notes_on_the_results": {"notes": ["Its heat of solution on Nb1 is 0.13 eV, counted from Si (space group Fd-3m). By these energies the host can't form from its gas at 1000 K and 1 bar, so that is in the growth that needs the least of it, with a chemical potential, counted from the element at 0 K, of −1.92 eV for Nb, in equilibrium with solid NbN (structure by analogy). It would be 2.95 eV on Nb2 and 3.75 eV on N. At saturation the heat on Nb1 is 2.12 eV, with chemical potentials, counted from the elements at 0 K, of −1.99 eV for Si and −1.92 eV for Nb, in equilibrium with solid NbN (structure by analogy) and solid Si₃N₄ from the Materials Project. That heat depends on how stable solid NbN really is, for which only a predicted structure was used. The higher that is, the less dissolves.", "Relaxing moves the nearest atoms: 6 N by 0.17 Å inwards on average. By the cell's stress and the host's bulk modulus, each atom of Si would shrink the crystal by 5.4 Å³, or 48% of a mean atom's volume. For the fixed cell's strain, 0.02 eV has been taken off its energy there. No moment was put on the solute."]}, "run_times": {"this_property": ["Choice of a supercell: 2 s on 16 vCPUs (AMD EPYC).", "r²SCAN single point (22 atoms, 864 k-points): 47 s on 4 vCPUs (Intel Xeon Platinum 8488C).", "r²SCAN single point, 8 runs: from 14 s (22 atoms, 864 k-points) to 6.5 min (88 atoms, 6×6×6 k-mesh) on 16 vCPUs (AMD EPYC), summing to 23 min.", "r²SCAN relaxation in a fixed cell, 6 runs (88 atoms, 3×3×3 k-mesh): from 76 s (4 steps) to 2.9 min (9 steps) on 16 vCPUs (AMD EPYC), summing to 12 min.", "Together these used 9.4 vCPU-hours.", "Its runs, timed or not, include those on the perfect crystal, but not any shared ones behind its elements' energies and its competing phases."]}}